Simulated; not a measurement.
{"formula": "Fe7Al3", "space_group": "C2/m", "property": "relaxed structure and formation energy", "method": {"name": "r²SCAN", "program": "dft", "known_error": "On magnetic metals in our tests, it missed measured formation enthalpies by 0.08 eV per atom and volumes by 2% on average. Its competing phases and elements may have used one too. Put on one zero, their energies agreed within 0.13 meV per atom in nine of ten, but about one magnetic run in fifty ended in another state."}, "notes": ["The hull is built from a list of measured and predicted phases of these elements, in the same method. Most of those were relaxed by a learned potential and then loosely by DFT, which in a few left the potential's cell as it was.", "In our tests the cohesive energies of 22 transition metals missed by 0.4 eV per atom on average, and a compound carries its elements' errors in proportion.", "The states at the Fermi level are averaged over about 0.1 eV.", "A label such as Fe1 counts that element's sites, in the structure's order.", "The formation energy is relative to ferromagnetic bcc Fe and fcc Al.", "Our list of phases has no other structure of this formula, so none was compared.", "r²SCAN puts the magnetic metals Cr, Fe and Co too low in energy beside many of their compounds, so one that has been made can seem unstable, most of all where that element is among its competing phases. In our tests, the formation energies of CoSb, Co₂P, Zr₂Co, HfCo₂, FeGe, FeSi and Cr₃Si lay about 0.1 to 0.2 eV per atom above measured ones, but those of Pt's alloys with Cr or Fe (CrPt₃, FePt, FePt₃ and Fe₃Pt) lay about as far below.", "r²SCAN can give a metal moments that are too large, or that the real one lacks, and can choose the wrong order."], "caution": "Some of these results are doubtful; see the notes after them.", "structure": {"cell": {"a": 13.132, "b": 3.8, "c": 5.115, "beta": 105.25}, "sites": [["Fe", "2a", 0, 0, 0], ["Fe", "4i", 0.1967, 0, 0.614], ["Fe", "4i", 0.4023, 0, 0.1775], ["Fe", "4i", 0.397, 0, 0.6798], ["Al", "2c", 0, 0, 0.5], ["Al", "4i", 0.2005, 0, 0.1234]], "relaxed_in": "r²SCAN", "before_relaxation": {"source": "a calculated one from the Alexandria database", "space_group": "C2/m", "cell": {"a": 12.27, "b": 4.036, "c": 4.976, "beta": 106.47}, "sites": [["Fe", "2a", 0, 0, 0], ["Fe", "4i", 0.199, 0, 0.7953], ["Fe", "4i", 0.3987, 0, 0.1028], ["Fe", "4i", 0.4011, 0, 0.6096], ["Al", "2c", 0, 0, 0.5], ["Al", "4i", 0.2011, 0, 0.2917]]}}, "values": {"formation_energy_eV_per_atom": -0.175, "energy_above_hull_meV_per_atom": 36, "cohesive_energy_eV_per_atom": 4.52, "band_gap_eV": 0.0, "states_at_fermi_level_per_eV_per_atom": 0.41, "unenhanced_sommerfeld_coefficient_mJ_per_K2_per_mol_of_atoms": 0.96, "density_g_per_cm3": 6.36, "volume_Å3_per_atom": 12.31, "magnetic_order": "ferromagnetic", "kind_of_order_is_decided_in_this_method": true, "net_moment_μB_per_formula_unit": 17.16, "dimensions_of_bonding": 3, "is_polar": false, "nearest_neighbours_Å": {"Fe–Al": 2.49, "Fe–Fe": 2.53}, "neighbours": {"Fe1": "4 Al (2 at 2.54 and 2 at 2.56 Å) and 8 Fe (4 at 2.59 and 4 at 2.64 Å) [cuboctahedron]", "Fe2": "5 Al at 2.49 to 2.59 Å and 7 Fe at 2.53 to 2.79 Å [cuboctahedron]", "Fe3": "7 Fe at 2.53 to 2.68 Å and 5 Al (3 at 2.59 and 2 at 2.62 Å) [cuboctahedron]", "Fe4": "8 Fe at 2.53 to 2.64 Å and 4 Al at 2.63 Å [cuboctahedron]", "Al1": "12 Fe at 2.49 to 2.63 Å [cuboctahedron]", "Al2": "10 Fe at 2.51 to 2.63 Å and 2 Al at 2.78 Å [cuboctahedron]"}, "lowest_mixture_of_other_formulas": [{"formula": "Fe2Al", "space_group": "P-3m1", "share_of_atoms": 0.6, "formation_energy_eV_per_atom": -0.227, "structure_is_from": "Alexandria"}, {"formula": "Fe3Al", "space_group": "R-3m", "share_of_atoms": 0.4, "formation_energy_eV_per_atom": -0.188, "structure_is_from": "our own calculations"}], "energy_above_that_mixture_meV_per_atom": 36}, "notes_on_the_results": {"notes": ["DFT reaches this structure both by itself and after a learned potential has taken the relaxation's first steps. No distortion of lower symmetry was looked for, except any that an order of spins or orbitals brings, so the crystal may be unstable against one.", "The crystal's relaxation moved far from the starting structure."]}, "run_times": {"relaxation_and_ground_state": ["The learned potential PET-OMat, first guess at the structure, which DFT may not use (10 atoms): 15 s on 4 vCPUs (AMD EPYC).", "r²SCAN single point, 3 runs (10 atoms): from 12 s (280 k-points, light settings) to 15 s (100 k-points, spin-polarised) on 4 vCPUs (AMD EPYC), summing to 41 s.", "r²SCAN single point, 45 runs (spin-polarised): from 4 s (10 atoms, 280 k-points, light settings) to 43 s (20 atoms, 378 k-points) on 16 vCPUs (AMD EPYC), summing to 9.9 min.", "r²SCAN relaxation, 9 runs (spin-polarised): from 10 s (10 atoms, 144 k-points, 4 steps) to 75 s (20 atoms, 378 k-points, 7 steps) on 16 vCPUs (AMD EPYC), summing to 6.0 min.", "r²SCAN single point, 2 runs (10 atoms, 315 k-points, spin-polarised, light settings): 1.9 to 2.8 min each on 16 vCPUs (AMD EPYC).", "r²SCAN single point with band energies, 2 runs (10 atoms, 768 k-points, bands at 244 k-points, spin-polarised): 25 to 31 s each on 16 vCPUs (AMD EPYC).", "Together these used 5.8 vCPU-hours."]}}